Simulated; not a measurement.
{"formula": "YSi", "space_group": "P2_1/m", "property": "surface energy and work function", "of": {"face": "(1 0 0)", "termination": "half a plane of Si, with Y at 0.31 Å, YSi at 0.76 Å, Y at 1.22 Å, Si at 1.43 Å, Si at 1.87 Å, Y at 2.08 Å, half a plane of Si at 2.35 Å and Y2Si at 2.61 Å beneath it as cut"}, "method": {"name": "r²SCAN on a slab", "program": "dft", "known_error": "In our r²SCAN tests, work functions were 0.2 eV too low on average and up to 0.7 (37 faces of 16 crystals), and five elements' mean surface energies within 21% of measurement; compounds' are untested."}, "notes": ["The surface stress is rough: in our test on one face of a metal, it went from 0.8 to 1.9 N/m with the mesh and the thickness.", "The cut isn't flat, but goes round some atoms.", "The cut breaks 21.0 Y–Y (3.61 to 3.70 Å), 18.3 Y–Si (2.96 to 3.16 Å) and 2.6 Si–Si (2.48 Å) bonds per nm², for the two new faces together.", "The slab is bare and stoichiometric. A learned potential (PET-OMat) chose its cut and starting positions, from which r²SCAN relaxed it, with its middle held. A reconstruction may have been missed, and no other thickness was tried."], "values": {"surface_energy_J_per_m2": 1.3, "work_function_eV": 2.97, "tensile_surface_stress_averaged_over_directions_N_per_m": 0.8, "outer_atoms_move_out_from_slab_middle_A": {"Si": -0.12}}, "structure": {"cell": {"a": 5.7, "b": 3.843, "c": 39.734, "beta": 93.57}, "sites": [["Y", "2e", 0.0114, 0.25, 0.086], ["Y", "2e", 0.0632, 0.25, 0.586], ["Y", "2e", 0.1482, 0.25, 0.7859], ["Y", "2e", 0.2529, 0.25, 0.9859], ["Y", "2e", 0.3216, 0.25, 0.1859], ["Y", "2e", 0.4241, 0.25, 0.3859], ["Y", "2e", 0.4764, 0.25, 0.886], ["Y", "2e", 0.6499, 0.25, 0.286], ["Y", "2e", 0.735, 0.25, 0.4859], ["Y", "2e", 0.8374, 0.25, 0.6859], ["Si", "2e", 0.1254, 0.25, 0.2576], ["Si", "2e", 0.2098, 0.25, 0.4575], ["Si", "2e", 0.3378, 0.25, 0.6575], ["Si", "2e", 0.5114, 0.25, 0.0575], ["Si", "2e", 0.5387, 0.25, 0.5575], ["Si", "2e", 0.6231, 0.25, 0.7575], ["Si", "2e", 0.7533, 0.25, 0.9576], ["Si", "2e", 0.7966, 0.25, 0.1576], ["Si", "2e", 0.9246, 0.25, 0.3575], ["Si", "2e", 0.9517, 0.25, 0.8575]], "relaxed_in": "r²SCAN", "starting_structure": "a calculated one from the Open Quantum Materials Database", "slab": {"atoms": 80, "thickness_A": 11.4, "surface_cell": {"a": 3.84, "b": 39.73, "gamma": 90.0}}}, "ground_state": {"method": "r²SCAN", "program": "dft", "energy_above_hull_meV_per_atom": 0, "magnetic_order": "none"}, "run_times": {"this_property": ["The learned potential PET-OMat, first guess at the structure, which DFT may not use (40 atoms): 10 s on 4 vCPUs (AMD EPYC).", "The learned potential PET-OMat, screening and relaxations of candidate slabs, 4 runs: from 81 s (at most 112 atoms, 1 face) to 5.0 min (at most 112 atoms, 8 faces) on 16 vCPUs (AMD EPYC), summing to 11 min.", "r²SCAN relaxation in a fixed cell, 3 runs (cell with vacuum, 5 steps): from 2.2 min (40 atoms, 70 k-points) to 7.2 min (160 atoms, 7 k-points) on 16 vCPUs (Intel Xeon), summing to 12 min.", "r²SCAN single point, 6 runs: from 57 s (40 atoms, 360 k-points) to 4.4 min (80 atoms, 30 k-points, cell with vacuum) on 16 vCPUs, summing to 13 min.", "Together these used 9.7 vCPU-hours.", "These runs were for 3 cuts of its faces together."]}}